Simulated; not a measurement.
{"formula": "Nb2MnFe", "space_group": "Fm-3m", "property": "magnetic moments under pressure", "method": {"name": "r²SCAN, from cells of slightly less and more volume with the shape and atoms relaxed, at 0 K", "program": "dft", "known_error": "In our tests of r²SCAN on three strongly magnetic metals, the net moment's fall with pressure was within 12% of the measured one in two of them, but three times too small in YFe₂, and in 29 crystals whose d ln m/d ln V was 1 or more, another meta-GGA found no magnetic order in half, and typically differed by a factor of two in the rest."}, "notes": ["The remaining notes are on the crystal's structure and ground state.", "r²SCAN puts the magnetic metals Cr, Fe and Co too low in energy beside many of their compounds, so one that has been made can seem unstable, most of all where that element is among its competing phases.", "r²SCAN can give a metal moments that are too large, or that the real one lacks, and can choose the wrong order."], "values": {"log_moment_slope_with_log_volume": 2.25, "hydrostatic_bulk_modulus_GPa": 208}, "structure": {"cell": {"a": 6.125}, "sites": [["Nb", "8c", 0.25, 0.25, 0.25], ["Mn", "4a", 0, 0, 0], ["Fe", "4b", 0.5, 0.5, 0.5]], "relaxed_in": "r²SCAN", "starting_structure": "a calculated one from the Alexandria database"}, "ground_state": {"method": "r²SCAN", "program": "dft", "energy_above_hull_meV_per_atom": 102, "magnetic_order": "antiferromagnetic"}, "notes_on_the_results": {"notes": ["With 2% less and more volume (steps of 0.02 in ln V), and the shape and atoms relaxed, in the same magnetic order, the pressure changes by +4.34 and −3.99 GPa, which is a bulk modulus of 208 GPa.", "The integral of the spin density's size, which is 0.61 μB per atom, changes by −4.33% when squeezed and by +4.66% when stretched, so d ln m/d ln V is 2.25."]}, "run_times": {"this_property": ["r²SCAN relaxation in a fixed cell, 5 runs (8 atoms, 768 k-points, spin-polarised, 1 step): 9 to 23 s each on 16 vCPUs (Intel Xeon), summing to 79 s."]}}